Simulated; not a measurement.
{"formula": "Th2S5", "space_group": "Pbcn", "property": "band gap", "method": {"name": "HSE06, without phonons or spin–orbit coupling, but for the values that name the coupling", "program": "dft", "known_error": "In our tests on 150 semiconductors to which it gave 1 to 4 eV, HSE06 missed the measured gap by 0.3 eV on average, and was up to about 1 eV too narrow in ionic ones."}, "notes": ["HSE06's band edges were sought on its k-mesh, at points where the ground state's bands lie at or near their edges, and where its own levels pointed to a narrower gap. So a place that symmetry doesn't fix is usually taken from those bands, and is only rough.", "The change that spin–orbit coupling makes to the gap is from HSE06 made self-consistent with it.", "Coordinates of k are in the reciprocal axes of the conventional cell."], "values": {"band_gap_eV": 2.74, "gap_type": "indirect", "valence_top_at": "near k = (0.42, 0.5, 0.08)", "conduction_bottom_at": "near k = (0.18, 0, 0.32)", "least_direct_gap_eV": 2.78, "least_direct_gap_at": "near k = (0.32, 0.5, 0.19)", "band_gap_with_spin_orbit_eV": 2.75, "least_direct_gap_with_spin_orbit_eV": 2.79}, "structure": {"cell": {"a": 7.646, "b": 10.226, "c": 7.686}, "sites": [["Th", "8d", 0.2325, 0.1461, 0.0203], ["S", "4c", 0, 0.7517, 0.25], ["S", "8d", 0.0978, 0.3986, 0.1506], ["S", "8d", 0.1381, 0.1082, 0.389]], "relaxed_in": "r²SCAN", "starting_structure": "a calculated one from the Materials Project"}, "ground_state": {"method": "r²SCAN", "program": "dft", "energy_above_hull_meV_per_atom": 0, "band_gap_eV": 2.1, "band_gap_with_spin_orbit_eV": 2.12, "magnetic_order": "none"}, "run_times": {"this_property": ["HSE06 single point with band energies (28 atoms, 3×3×3 k-mesh, bands at 11 k-points): 54 s on 32 vCPUs (AMD EPYC).", "HSE06 single point with band energies (28 atoms, 8 k-points, bands at 4 k-points): 52 s on 16 vCPUs (AMD EPYC).", "HSE06+SOC single point with band energies (28 atoms, 8 k-points, bands at 4 k-points): 3.8 min on 32 vCPUs (AMD EPYC).", "Together these used 2.7 vCPU-hours."]}}